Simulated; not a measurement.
{"formula": "Au2Zn2In", "space_group": "P4/mbm", "property": "Mössbauer parameters", "of": {"nucleus": "197Au"}, "method": {"name": "r²SCAN", "program": "dft", "known_error": "Those of linear gold(I) were 11 to 38% too small, and those of square-planar gold(III) up to 1.9 mm/s off, most of all where the measured one is near zero."}, "notes": ["Spin–orbit coupling is left out, which can move the gradients at and beside Au and In. In our tests it moved some heavy elements' by next to nothing, and Bi's in Bi₂Se₃ by over half.", "Where the asymmetry is near 1, the signs and Vzz's axis say little.", "The line was fitted to shifts from −1.47 to +2.45 mm/s, so one outside that range may be further off."], "values": {"sites": {"Au": {"isomer_shift_mm_per_s": null, "quadrupole_splitting_mm_per_s": 1.8, "Vzz_1e21_V_per_m2": 14.8, "asymmetry": 0.98}}}, "structure": {"cell": {"a": 7.871, "c": 2.895}, "sites": [["Au", "4g", 0.1689, 0.6689, 0], ["Zn", "4h", 0.3733, 0.8733, 0.5], ["In", "2a", 0, 0, 0]], "relaxed_in": "r²SCAN", "starting_structure": "a calculated one from the Alexandria database"}, "ground_state": {"method": "r²SCAN", "program": "dft", "energy_above_hull_meV_per_atom": 84, "magnetic_order": "none"}, "notes_on_the_results": {"notes": ["The parameters are for atoms at rest. Velocities are for the γ ray of 77.3 keV. The splitting has the sign of eQVzz, for the ground level's tabulated quadrupole moment Q of +547 mb (Stone, IAEA, INDC(NDS)-0833, 2021).", "At Au the isomer shift comes out as +2.91 mm/s.", "At Au the asymmetry is so near 1 that the quadrupole splitting and Vzz have no sign.", "By Löwdin's projections in the DFT code, Au's d orbitals hold 9.74 electrons, and dxy + dx²−y² − (dxz + dyz)/2 − dz² is −0.01, with z along the axis of Vzz. These counts move charge from anions to cations, so they compare only between sites with like neighbours, and to about 0.03 electron. A positive imbalance makes Vzz more positive, but uneven p orbitals, which aren't counted, often outweigh it.", "The isomer shift is against a source in Pt, from the density at the nucleus by a straight line that is fitted to the measured shifts of 12 sites. It misses those by nearly a fifth of their range, so the shift isn't given as a value."]}, "run_times": {"this_property": ["r²SCAN single point with electric field gradients (10 atoms, 2,268 k-points): 74 s on 4 vCPUs (Intel Xeon).", "r²SCAN single point with electric field gradients on a coarser k-mesh as a check (10 atoms, 960 k-points): 17 s on 4 vCPUs (Intel Xeon).", "r²SCAN single point (10 atoms, 500 k-points): 44 s on 4 vCPUs (Intel Xeon).", "Together these used 9.0 vCPU-minutes."]}}